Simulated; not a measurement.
{"formula": "Mo5P4", "space_group": "I4/m", "property": "relaxed structure and formation energy", "method": {"name": "r²SCAN", "program": "dft", "known_error": "On compounds other than oxides and halides in our tests, it missed measured formation enthalpies by 0.06 eV per atom and volumes by 1.6% on average. Its competing phases and elements may have used any of our builds. Put on one zero, their energies agreed within 0.13 meV per atom in nine of ten, but about one magnetic run in fifty ended in another state."}, "notes": ["A learned potential took the relaxation's first steps, and DFT finished it. No distortion of lower symmetry was looked for, except any that an order of spins or orbitals brings, so the crystal may be unstable against one.", "The hull is built from a list of measured and predicted phases of these elements, in the same method. Most of those were relaxed by a learned potential and then loosely by DFT, which in a few left the potential's cell as it was.", "In our tests the cohesive energies of 22 transition metals missed by 0.4 eV per atom on average, and a compound carries its elements' errors in proportion.", "The states at the Fermi level are averaged over about 0.1 eV.", "A label such as Mo1 counts that element's sites, in the structure's order.", "The formation energy is relative to bcc Mo and black P (measured enthalpies usually start from red P or else from white P, which lies higher).", "Our list of phases has no other structure of this formula, so none was compared."], "structure": {"cell": {"a": 9.369, "c": 3.205}, "sites": [["Mo", "2a", 0, 0, 0], ["Mo", "8h", 0.2939, 0.3795, 0], ["P", "8h", 0.0583, 0.2799, 0]], "relaxed_in": "r²SCAN", "before_relaxation": {"source": "a calculated one from the Alexandria database", "space_group": "I4/m", "cell": {"a": 9.419, "c": 3.21}, "sites": [["Mo", "2a", 0, 0, 0], ["Mo", "8h", 0.2936, 0.379, 0], ["P", "8h", 0.0578, 0.2805, 0]]}}, "values": {"formation_energy_eV_per_atom": -0.575, "energy_above_hull_meV_per_atom": 56, "cohesive_energy_eV_per_atom": 5.21, "band_gap_eV": 0.0, "states_at_fermi_level_per_eV_per_atom": 0.36, "unenhanced_sommerfeld_coefficient_mJ_per_K2_per_mol_of_atoms": 0.84, "density_g_per_cm3": 7.13, "volume_Å3_per_atom": 15.63, "magnetic_order": "none", "dimensions_of_bonding": 3, "is_polar": false, "nearest_neighbours_Å": {"Mo–P": 2.4}, "neighbours": {"Mo1": "4 P at 2.68 Å and 10 Mo (8 at 2.75 and 2 at 3.21 Å)", "Mo2": "5 P (1 at 2.40, 2 at 2.42 and 2 at 2.59 Å) and 8 Mo at 2.75 to 3.21 Å", "P": "6 Mo at 2.40 to 2.68 Å"}, "lowest_mixture_of_other_formulas": [{"formula": "MoP", "space_group": "P-6m2", "share_of_atoms": 0.778, "formation_energy_eV_per_atom": -0.709, "structure_is_from": "the Materials Project"}, {"formula": "Mo3P", "space_group": "I-42m", "share_of_atoms": 0.222, "formation_energy_eV_per_atom": -0.357, "structure_is_from": "the Materials Project"}], "energy_above_that_mixture_meV_per_atom": 56}, "notes_on_the_results": {"notes": ["Through its 4 P, Mo1 shares edges with 8 Mo, and corners with 4 Mo (Mo–P–Mo 125°). Through its 5 P, Mo2 shares edges with 8 Mo, and corners with 9 Mo (Mo–P–Mo 125 to 139°).", "The relaxed crystal is itself among the listed phases, one built by analogy with a form of Mo₅As₄.", "No lower state came from starting with parallel spins."]}, "run_times": {"relaxation_and_ground_state": ["The learned potential PET-MAD, first guess at the structure, which DFT may not use (9 atoms): 11 s on 4 vCPUs (AMD EPYC).", "r²SCAN single point, 5 runs (9 atoms): from 8 s (324 k-points, light settings) to 28 s (648 k-points) on 4 vCPUs (Intel Xeon), summing to 88 s.", "r²SCAN relaxation (9 atoms, 324 k-points, 7 steps): 6 s on 16 vCPUs (Intel Xeon).", "r²SCAN single point with band energies (9 atoms, 324 k-points, bands at 201 k-points): 11 s on 16 vCPUs (Intel Xeon).", "Together these used 11 vCPU-minutes."]}}